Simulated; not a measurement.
{"formula": "Ti3Ta4W2", "space_group": "P-1", "property": "Bader charges", "method": {"name": "r²SCAN, with Bader's analysis of the density", "program": "our DFT code", "known_error": "In our tests on over 100 crystals, our DFT code's and VASP's mean charges of an element differed by 0.01 e in the median, and by about 0.3 e at most, in perchlorates, where our DFT code's match a calculation with all the electrons."}, "notes": ["Sites are numbered by element in the order of the structure's list, and are given only where an element's atoms differ by 0.05 e or more.", "A Bader charge is not an oxidation state: in a salt it's usually smaller, and in an alloy it also counts how the atoms share the space.", "Our own script averages the atoms' charges, and gives any maximum of the density on a bond between two like atoms of a non-metal or metalloid to those atoms.", "Electrons between the atoms, as in an electride, count as an atom's unless the density has a maximum there.", "The values leave out spin–orbit coupling.", "The remaining notes are on the crystal's structure and ground state.", "r²SCAN can give a metal moments that are too large, or that the real one lacks, and can choose the wrong order."], "caution": "The crystal's structure or ground state is in some doubt; see the notes after the results.", "structure": {"cell": {"a": 5.64, "b": 7.073, "c": 8.427, "alpha": 97.74, "beta": 109.63, "gamma": 97.24}, "sites": [["Ti", "2i", 0.0749, 0.3358, 0.0515], ["Ti", "2i", 0.0929, 0.3196, 0.7287], ["Ti", "2i", 0.2543, 0.99, 0.5152], ["Ta", "2i", 0.0819, 0.3343, 0.3904], ["Ta", "2i", 0.2567, 0.0044, 0.1691], ["Ta", "2i", 0.4162, 0.6608, 0.286], ["Ta", "2i", 0.4222, 0.6748, 0.944], ["W", "2i", 0.2428, 0.9966, 0.8353], ["W", "2i", 0.4166, 0.6643, 0.6126]], "relaxed_in": "r²SCAN", "starting_structure": "a calculated one from the Alexandria database"}, "values": {"mean_charges_e": {"Ti": 0.96, "Ta": -0.07, "W": -1.31}, "charges_of_unlike_sites_e": {"Ti1": 0.91, "Ti2": 0.96, "Ti3": 1.02, "Ta1": 0.03, "Ta2": 0.11, "Ta3": -0.32, "Ta4": -0.09, "W1": -1.36, "W2": -1.26}, "mean_basin_volumes_Å3": {"Ti": 11.5, "Ta": 18.9, "W": 21.9}}, "ground_state": {"method": "r²SCAN", "program": "our DFT code", "energy_above_hull_meV_per_atom": 48, "magnetic_order": "ferromagnetic", "kind_of_order_is_decided_in_this_method": false}, "notes_on_the_results": {"notes": ["The remaining notes are on the crystal's structure and ground state.", "The magnetic order is undecided, since the lowest states are too close to rank with confidence."]}, "run_times": {"this_property": ["Our DFT code, r²SCAN single point with Bader charges (18 atoms, 384 k-points, spin-polarised): 4.3 min on 16 vCPUs (Intel Xeon)."]}}